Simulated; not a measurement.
{"formula": "Ta4AuC2S", "space_group": "P-6m2", "property": "electric field gradients and quadrupole couplings", "method": {"name": "r²SCAN", "program": "dft", "known_error": "These runs use's own PAW data, which differ from the ground state's."}, "notes": ["The gradients are for atoms at rest. Vzz is the tensor's principal value of largest size. A coupling is the size of eQVzz/h, for the isotope's tabulated quadrupole moment Q (Stone, IAEA, INDC(NDS)-0833, 2021). A site's number counts its element's sites in the structure's order.", "Spin–orbit coupling is left out, which can move the gradients at and beside Ta and Au. In our tests it moved some heavy elements' by next to nothing, and Bi's in Bi₂Se₃ by over half."], "caution": "Some of these results are doubtful; see the notes after them.", "values": {"sites": {"Ta1": {"Vzz_1e21_V_per_m2": 3.55, "asymmetry": 0.0, "isotope": "181Ta", "quadrupole_coupling_size_MHz": 272, "highest_NQR_line_MHz": 58.4}, "Ta2": {"Vzz_1e21_V_per_m2": 4.6, "asymmetry": 0.0, "isotope": "181Ta", "quadrupole_coupling_size_MHz": 353, "highest_NQR_line_MHz": 75.5}, "Au": {"Vzz_1e21_V_per_m2": -43.5, "asymmetry": 0.0, "Vzz_axis": "along c", "isotope": "197Au", "quadrupole_coupling_size_MHz": 576, "highest_NQR_line_MHz": 288}, "C": {"Vzz_1e21_V_per_m2": 0.18, "asymmetry": 0.0}, "S": {"Vzz_1e21_V_per_m2": 4.85, "asymmetry": 0.0, "isotope": "33S", "quadrupole_coupling_size_MHz": 8.13, "highest_NQR_line_MHz": 4.07}}}, "structure": {"cell": {"a": 3.247, "c": 12.411}, "sites": [["Ta", "2g", 0, 0, 0.3578], ["Ta", "2h", "1/3", "2/3", 0.1765], ["Au", "1a", 0, 0, 0], ["C", "2i", "2/3", "1/3", 0.264], ["S", "1d", "1/3", "2/3", 0.5]], "relaxed_in": "r²SCAN", "starting_structure": "a calculated one from the Open Quantum Materials Database"}, "ground_state": {"method": "r²SCAN", "program": "dft", "energy_above_hull_meV_per_atom": 70, "magnetic_order": "none"}, "notes_on_the_results": {"notes": ["By Löwdin's projections in the DFT code, Au's d orbitals hold 9.54 electrons, and dxy + dx²−y² − (dxz + dyz)/2 − dz² is +0.09, with z along the axis of Vzz. These counts move charge from anions to cations, so they compare only between sites with like neighbours, and to about 0.03 electron. A positive imbalance makes Vzz more positive, but uneven p orbitals, which aren't counted, often outweigh it.", "The gradient at Au is less sure than the known error says. Those of linear gold(I) were 11 to 38% too small, and those of square-planar gold(III) up to 1.9 mm/s off, most of all where the measured one is near zero.", "At Ta1, Ta2, C and S, a coarser mesh of k-points may change the gradient by up to a quarter, or by 0.04 × 10²¹ V/m² where it is small."]}, "run_times": {"this_property": ["r²SCAN single point with electric field gradients (8 atoms, 4,375 k-points): 2.0 min on 4 vCPUs (Intel Xeon).", "r²SCAN single point with electric field gradients on a coarser k-mesh as a check (8 atoms, 2,000 k-points): 31 s on 4 vCPUs (Intel Xeon).", "r²SCAN single point (8 atoms, 900 k-points): 23 s on 4 vCPUs (Intel Xeon).", "Together these used 12 vCPU-minutes."]}}